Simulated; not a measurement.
{"formula": "AgGa7", "space_group": "Fm-3m", "property": "plasma frequency and Fermi velocity", "method": {"name": "r²SCAN", "program": "The DFT code and BoltzTraP2 26.3.1", "known_error": "In our tests on 28 metals, its plasma frequencies missed the measured ones by 13% in the median and were mostly too high, most of all in the magnets Fe and FeSn, at 1.7 and 2.6 times the measured."}, "notes": ["BoltzTraP2 interpolated the bands from 2168 irreducible k-points. The sums over the Fermi surface are at 300 K, without spin–orbit coupling. The plasma frequency is Drude's, unscreened. All electrons are taken to have one mean free path λ, which isn't calculated. Correlations that make electrons heavier are left out."], "values": {"plasma_frequency_eV": 9.19, "rms_fermi_velocity_1e5_m_per_s": 14.0, "resistivity_times_mean_free_path_1e-16_ohm_m2": 8.5}, "structure": {"cell": {"a": 8.255}, "sites": [["Ag", "4a", 0, 0, 0], ["Ga", "4b", 0.5, 0.5, 0.5], ["Ga", "24d", 0, 0.25, 0.25]], "relaxed_in": "r²SCAN", "starting_structure": "a calculated one from the Alexandria database"}, "ground_state": {"method": "r²SCAN", "program": "dft", "energy_above_hull_meV_per_atom": 127, "magnetic_order": "none"}, "notes_on_the_results": {"notes": ["On their own k-mesh, these sums have 0.29 states per eV and atom at the Fermi level."]}, "run_times": {"this_property": ["r²SCAN single point with band energies, 3 runs (8 atoms, 7×7×7 k-mesh): from 8 s (bands at 29 k-points) to 15 s (bands at 145 k-points) on 4 vCPUs (AMD EPYC), summing to 33 s.", "r²SCAN single point with band energies, 8 runs (8 atoms, 7×7×7 k-mesh): from 10 s (bands at 320 k-points) to 32 s (bands at 2,168 k-points) on 16 vCPUs (AMD EPYC), summing to 2.0 min.", "BoltzTraP2, band interpolation and Boltzmann transport, 6 runs (8 atoms, 7 bands): from 13 s (145 irreducible k-points) to 71 s (2,168 irreducible k-points) on 4 vCPUs (Intel Xeon), summing to 2.5 min.", "Together these used 44 vCPU-minutes."]}}